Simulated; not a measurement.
{"molecule": "ReO3Cl", "what": "The cross section and rate for the ionisation of chlorotrioxorhenium by electrons, with its polarisability, in the gas", "formula": "ClO3Re", "about": "Each species is calculated as one molecule in vacuum, in its lowest form found. Molecules are chosen to fill series, and some have never been made.", "series": ["The ions of ReO3X, in the gas", "The ions of ReOₙCl, in the gas"], "method": {"structure": "The lowest form found of the neutral, a singlet, from starts that the learned potential OrbMol-v2 proposed. It was relaxed in ωB97X-D3(BJ), in PySCF.", "cross_section": "The binary-encounter-Bethe (BEB) model of Kim and Rudd (Phys. Rev. A 50, 3954), a formula with no fitted constant, on the binding and kinetic energies of Hartree–Fock orbitals from PySCF 2.15.1. Those are in def2-TZVP. The level with the largest share (56%) of the orbital that ωB97X-D3(BJ)'s ion lacks is moved to ωB97M-V's vertical ionisation energy, as is any that lies above that, and the others keep Hartree–Fock's energies, which are often too deep. The rates depend strongly on those levels, so they're rougher than the peak. It's the total over all the ions that a collision gives, but leaves out excitation followed by autoionisation. Orbitals of like energies are listed together. Atoms beyond Ne have that basis uncontracted, and SBKJC core potentials, after Huo and Kim (Chem. Phys. Lett. 319, 576). Ionisation from those cores is left out.", "on_G₀W₀'s_levels": "The same sum, on ωB97X-D3(BJ)'s orbitals in that basis, with their binding energies from PySCF's G₀W₀ (density-fitted, by analytic continuation), and with no level moved. Each estimates a band of the photoelectron spectrum, without spin–orbit coupling, though beyond about 20 eV a real band often breaks up into satellites. Levels that DFT puts deeper than 40 eV only keep DFT's energies, and are marked so. A level's make-up is Löwdin's, in the free atoms' orbitals.", "dipole_and_polarisability": "ωB97M-V without its VV10 term, in PySCF, with all electrons in x2c-TZVPPall and diffuse functions. The polarisability is the electronic part alone, from the dipole in small static fields."}, "checks_against_measurements": ["On 1 measured peak cross section of a transition metal's compound, BEB on Hartree–Fock's levels is off by 0.30 Å² (2.0%), but that is too few to judge. BEB on G₀W₀'s levels is off by 9.7%.", "The rates, and the cross sections away from the peak, aren't checked.", "On 23 measured first photoelectron bands of transition metals' compounds (mostly closed shells), G₀W₀ is off by a mean of 0.25 eV (2.6%) and at most 0.7 eV, which passes the limit of 5% that was set beforehand. Their deeper levels aren't checked.", "On 16 measured polarisabilities (of hydrides, halides, three metallocenes and OsO4), ωB97M-V is off by a mean of 0.31 Å³ (3.6%), which passes the limit of 6% that was set beforehand, as do its trends. It had no case like this one, so this counts as unchecked."], "doubts": ["Some of these results are doubtful; see the notes after them."], "vertical_ionisation_energy_eV": {"ωB97M-V": 12.3, "PBE0-D3(BJ)": 12.12, "r²SCAN-D4": 11.96, "B2GP-PLYP-D3(BJ)": 12.7, "CCSD(T)": 12.36}, "Hartree–Fock_orbitals_[binding_eV,kinetic_eV,electrons]": [[13.8, 42.7, 4], [14.4, 64.3, 2, "moved to the ionisation energy"], [14.7, 53.6, 2], [14.9, 48.2, 4], [16.6, 41.1, 2], [18.0, 51.4, 6], [19.0, 57.2, 4], [31.3, 16.3, 2], [35.8, 82.6, 4], [36.5, 78.9, 2], [64.7, 53.3, 6], [107.4, 39.9, 2], [561.9, 794.7, 6]], "BEB_cross_section_Å²": {"15 eV": 0.277, "20 eV": 1.92, "30 eV": 5.12, "50 eV": 8.27, "70 eV": 9.37, "100 eV": 9.68, "200 eV": 8.36, "500 eV": 5.25, "1000 eV": 3.27}, "its_peak": {"eV": 96, "Å²": 9.69}, "BEB_rate_coefficient_for_Maxwellian_electrons_m³_per_s": {"kT = 2 eV": {"value": 5e-17, "with_the_methods'_highest_and_lowest_ionisation_energies": [4.7e-17, 5.4e-17]}, "kT = 3 eV": {"value": 7e-16, "with_the_methods'_highest_and_lowest_ionisation_energies": [6.7e-16, 7.2e-16]}, "kT = 5 eV": {"value": 6.9e-15, "with_the_methods'_highest_and_lowest_ionisation_energies": [6.7e-15, 7e-15]}, "kT = 10 eV": {"value": 4.8e-14, "with_the_methods'_highest_and_lowest_ionisation_energies": [4.8e-14, 4.9e-14]}}, "on_G₀W₀'s_levels": {"G₀W₀_levels_[binding_eV,kinetic_eV,electrons,make-up]": [[12.4, 66.8, 2, "99% O 2p"], [12.6, 52.3, 4, "66% O 2p, 33% Cl 3p"], [13.3, 43.7, 4, "51% Cl 3p, 46% O 2p"], [13.3, 58.7, 2, "85% O 2p"], [14.9, 45.6, 2, "46% O 2p, 42% Cl 3p"], [15.9, 53.4, 4, "46% O 2p, 37% Re 5d"], [16.1, 45.2, 2, "36% Re 5d, 31% O 2p"], [16.4, 54.7, 4, "55% O 2p, 38% Re 5d"], [26.2, 16.6, 2, "90% Cl 3s"], [30.0, 82.5, 6, "81% O 2s"], [57.6, 53.3, 6, "96% Re 5p", "DFT's"], [95.6, 40.4, 2, "96% Re 5s", "DFT's"], [525.0, 793.9, 6, "100% O 1s", "DFT's"]], "BEB_cross_section_Å²": {"15 eV": 0.674, "20 eV": 3.03, "30 eV": 6.68, "50 eV": 10.2, "70 eV": 11.3, "100 eV": 11.5, "200 eV": 9.75, "500 eV": 6.04, "1000 eV": 3.74}, "its_peak": {"eV": 90, "Å²": 11.5}, "BEB_rate_coefficient_for_Maxwellian_electrons_m³_per_s": {"kT = 2 eV": 9.4e-17, "kT = 3 eV": 1.2e-15, "kT = 5 eV": 1e-14, "kT = 10 eV": 6.5e-14}, "agreement": "Its first level, at 12.44 eV, is 1% above ωB97M-V's vertical ionisation energy. Its peak is 19% above that on Hartree–Fock's levels, and its rate at kT = 3 eV is 66% above theirs."}, "in_ωB97M-V": {"dipole_moment_D": 1.71, "mean_polarisability_Å³": 8.77}, "atoms_in_ωB97X-D3(BJ)_Å": "Re 0.000 0.000 0.000; O 0.114 1.170 1.208; O -0.375 -1.491 0.692; O -1.204 0.434 -1.097; Cl 1.951 -0.152 -1.069", "notes_on_the_results": {"doubts": ["In the reference determinant of B2GP-PLYP-D3(BJ), ReO3Cl⁺ at the neutral's structure is a mixture of spins (⟨S²⟩ is 0.97, against 0.75 for a pure doublet), which makes B2GP-PLYP-D3(BJ) less sure."]}, "run_times": ["ωB97X-D3(BJ) relaxations of a neutral species, with its vibrations, and its single points in four functionals and with spin–orbit coupling, and its ions at that structure, its Hartree–Fock orbitals and its dipole in small fields, in PySCF (5 atoms): 389 s on 8 vCPUs (AMD EPYC).", "ωB97X-D3(BJ) single points of a neutral and its cation, with the neutral's Hartree–Fock orbitals and G0W0 levels, in PySCF (5 atoms): 63 s on 4 vCPUs (AMD EPYC)."]}